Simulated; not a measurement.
{"formula": "C6H19N4O7P", "space_group": "P2_1", "property": "electric field gradients and quadrupole couplings", "method": {"name": "r²SCAN+rVV10", "program": "dft", "known_error": "In our tests on 74 crystals, 83 quadrupole couplings of various elements lay typically 10% from the measured ones, and within 25% four times in five, though small ones can be far off."}, "notes": ["The gradients are for atoms at rest. Vzz is the tensor's principal value of largest size. A coupling is the size of eQVzz/h, for the isotope's tabulated quadrupole moment Q (Stone, IAEA, INDC(NDS)-0833, 2021). A site's number counts its element's sites in the structure's order.", "Our tests had no ²H, and no ¹⁴N in a molecule. Where water or a CH₃, NH₃ or NH₄ group turns, a measured coupling is an average, and can be far smaller.", "The remaining notes are on the crystal's structure and ground state.", "In a crystal of molecules, the gap in r²SCAN+rVV10 was typically 35 to 45% narrower than by G₀W₀ in our tests."], "caution": "Some of these results are doubtful; see the notes after them.", "values": {"sites": {"C1": {"Vzz_1e21_V_per_m2": 3.35, "asymmetry": 0.31}, "C2": {"Vzz_1e21_V_per_m2": 1.1, "asymmetry": 0.69}, "C3": {"Vzz_1e21_V_per_m2": 2.52, "asymmetry": 0.1}, "C4": {"Vzz_1e21_V_per_m2": -0.62, "asymmetry": 0.9}, "C5": {"Vzz_1e21_V_per_m2": 3.17, "asymmetry": 0.12}, "C6": {"Vzz_1e21_V_per_m2": 3.93, "asymmetry": 0.3}, "H1": {"Vzz_1e21_V_per_m2": 2.69, "asymmetry": 0.04, "isotope": "2H", "quadrupole_coupling_size_MHz": 0.186, "highest_NQR_line_MHz": 0.142}, "H2": {"Vzz_1e21_V_per_m2": 2.23, "asymmetry": 0.04, "isotope": "2H", "quadrupole_coupling_size_MHz": 0.154, "highest_NQR_line_MHz": 0.117}, "H3": {"Vzz_1e21_V_per_m2": 2.65, "asymmetry": 0.06, "isotope": "2H", "quadrupole_coupling_size_MHz": 0.183, "highest_NQR_line_MHz": 0.14}, "H4": {"Vzz_1e21_V_per_m2": 2.66, "asymmetry": 0.09, "isotope": "2H", "quadrupole_coupling_size_MHz": 0.184, "highest_NQR_line_MHz": 0.142}, "H5": {"Vzz_1e21_V_per_m2": 3.31, "asymmetry": 0.18, "isotope": "2H", "quadrupole_coupling_size_MHz": 0.228, "highest_NQR_line_MHz": 0.182}, "H6": {"Vzz_1e21_V_per_m2": 3.31, "asymmetry": 0.18, "isotope": "2H", "quadrupole_coupling_size_MHz": 0.229, "highest_NQR_line_MHz": 0.182}, "H7": {"Vzz_1e21_V_per_m2": 2.71, "asymmetry": 0.06, "isotope": "2H", "quadrupole_coupling_size_MHz": 0.187, "highest_NQR_line_MHz": 0.143}, "H8": {"Vzz_1e21_V_per_m2": 2.35, "asymmetry": 0.03, "isotope": "2H", "quadrupole_coupling_size_MHz": 0.162, "highest_NQR_line_MHz": 0.123}, "H9": {"Vzz_1e21_V_per_m2": 2.74, "asymmetry": 0.03, "isotope": "2H", "quadrupole_coupling_size_MHz": 0.189, "highest_NQR_line_MHz": 0.143}, "H10": {"Vzz_1e21_V_per_m2": 2.45, "asymmetry": 0.1, "isotope": "2H", "quadrupole_coupling_size_MHz": 0.169, "highest_NQR_line_MHz": 0.131}, "H11": {"Vzz_1e21_V_per_m2": 2.66, "asymmetry": 0.02, "isotope": "2H", "quadrupole_coupling_size_MHz": 0.184, "highest_NQR_line_MHz": 0.138}, "H12": {"Vzz_1e21_V_per_m2": 2.92, "asymmetry": 0.21, "isotope": "2H", "quadrupole_coupling_size_MHz": 0.202, "highest_NQR_line_MHz": 0.162}, "H13": {"Vzz_1e21_V_per_m2": 2.71, "asymmetry": 0.03, "isotope": "2H", "quadrupole_coupling_size_MHz": 0.188, "highest_NQR_line_MHz": 0.142}, "H14": {"Vzz_1e21_V_per_m2": 3.59, "asymmetry": 0.18, "isotope": "2H", "quadrupole_coupling_size_MHz": 0.248, "highest_NQR_line_MHz": 0.197}, "H15": {"Vzz_1e21_V_per_m2": 2.48, "asymmetry": 0.1, "isotope": "2H", "quadrupole_coupling_size_MHz": 0.172, "highest_NQR_line_MHz": 0.133}, "H16": {"Vzz_1e21_V_per_m2": 2.64, "asymmetry": 0.07, "isotope": "2H", "quadrupole_coupling_size_MHz": 0.182, "highest_NQR_line_MHz": 0.14}, "H17": {"Vzz_1e21_V_per_m2": 3.45, "asymmetry": 0.11, "isotope": "2H", "quadrupole_coupling_size_MHz": 0.238, "highest_NQR_line_MHz": 0.185}, "H18": {"Vzz_1e21_V_per_m2": 3.13, "asymmetry": 0.2, "isotope": "2H", "quadrupole_coupling_size_MHz": 0.217, "highest_NQR_line_MHz": 0.174}, "H19": {"Vzz_1e21_V_per_m2": 3.39, "asymmetry": 0.11, "isotope": "2H", "quadrupole_coupling_size_MHz": 0.234, "highest_NQR_line_MHz": 0.182}, "P": {"Vzz_1e21_V_per_m2": 4.36, "asymmetry": 0.84}, "O1": {"Vzz_1e21_V_per_m2": 7.86, "asymmetry": 0.22, "isotope": "17O", "quadrupole_coupling_size_MHz": 4.86, "highest_NQR_line_MHz": 1.45}, "O2": {"Vzz_1e21_V_per_m2": -12.9, "asymmetry": 0.61, "isotope": "17O", "quadrupole_coupling_size_MHz": 7.97, "highest_NQR_line_MHz": 2.25}, "O3": {"Vzz_1e21_V_per_m2": 11.2, "asymmetry": 0.76, "isotope": "17O", "quadrupole_coupling_size_MHz": 6.94, "highest_NQR_line_MHz": 1.91}, "O4": {"Vzz_1e21_V_per_m2": -12.6, "asymmetry": 0.91, "isotope": "17O", "quadrupole_coupling_size_MHz": 7.78, "highest_NQR_line_MHz": 2.09}, "O5": {"Vzz_1e21_V_per_m2": 11.2, "asymmetry": 0.82, "isotope": "17O", "quadrupole_coupling_size_MHz": 6.94, "highest_NQR_line_MHz": 1.89}, "O6": {"Vzz_1e21_V_per_m2": -12.8, "asymmetry": 0.42, "isotope": "17O", "quadrupole_coupling_size_MHz": 7.94, "highest_NQR_line_MHz": 2.3}, "O7": {"Vzz_1e21_V_per_m2": 8.32, "asymmetry": 0.13, "isotope": "17O", "quadrupole_coupling_size_MHz": 5.15, "highest_NQR_line_MHz": 1.54}, "N1": {"Vzz_1e21_V_per_m2": -8.97, "asymmetry": 0.3, "Vzz_axis": "at 89° to the line to its nearest atom, an H", "isotope": "14N", "quadrupole_coupling_size_MHz": 4.44, "highest_NQR_line_MHz": 3.66}, "N2": {"Vzz_1e21_V_per_m2": 2.88, "asymmetry": 0.3, "Vzz_axis": "towards a neighbouring C", "isotope": "14N", "quadrupole_coupling_size_MHz": 1.42, "highest_NQR_line_MHz": 1.17}, "N3": {"Vzz_1e21_V_per_m2": -8.71, "asymmetry": 0.34, "Vzz_axis": "at 88° to the line to its nearest atom, an H", "isotope": "14N", "quadrupole_coupling_size_MHz": 4.3, "highest_NQR_line_MHz": 3.59}, "N4": {"Vzz_1e21_V_per_m2": -7.3, "asymmetry": 0.51, "Vzz_axis": "at 88° to the line to its nearest atom, an H", "isotope": "14N", "quadrupole_coupling_size_MHz": 3.61, "highest_NQR_line_MHz": 3.17}}}, "structure": {"cell": {"a": 7.228, "b": 7.913, "c": 10.439, "beta": 97.53}, "sites": [["C", "2a", 0.0576, 0, 0.4598], ["C", "2a", 0.1175, 0.8129, 0.274], ["C", "2a", 0.1649, 0.6692, 0.6904], ["C", "2a", 0.1983, 0.8885, 0.4031], ["C", "2a", 0.2617, 0.714, 0.2099], ["C", "2a", 0.305, 0.5426, 0.2745], ["H", "2a", 0.0023, 0.2314, 0.7158], ["H", "2a", 0.0687, 0.6156, 0.058], ["H", "2a", 0.0656, 0.9145, 0.2077], ["H", "2a", 0.0655, 0.427, 0.5255], ["H", "2a", 0.0782, 0.8757, 0.7854], ["H", "2a", 0.1044, 0.2294, 0.3668], ["H", "2a", 0.1196, 0.0485, 0.5536], ["H", "2a", 0.1635, 0.8055, 0.0282], ["H", "2a", 0.2461, 0.7898, 0.4729], ["H", "2a", 0.2915, 0.2653, 0.1894], ["H", "2a", 0.2942, 0.6265, 0.0292], ["H", "2a", 0.3027, 0.4638, 0.6221], ["H", "2a", 0.3206, 0.9655, 0.3907], ["H", "2a", 0.3172, 0.8372, 0.8106], ["H", "2a", 0.3859, 0.3742, 0.959], ["H", "2a", 0.3916, 0.786, 0.2142], ["H", "2a", 0.4085, 0.3522, 0.46], ["H", "2a", 0.4313, 0.5951, 0.736], ["H", "2a", 0.4297, 0.2, 0.5611], ["P", "2a", 0.3184, 0.1162, 0.0101], ["O", "2a", 0.1381, 0.0195, 0.9882], ["O", "2a", 0.1931, 0.4233, 0.2377], ["O", "2a", 0.2904, 0.2847, 0.9301], ["O", "2a", 0.3434, 0.2848, 0.5189], ["O", "2a", 0.3676, 0.1706, 0.1578], ["O", "2a", 0.4427, 0.5308, 0.3599], ["O", "2a", 0.4867, 0.0183, 0.9788], ["N", "2a", -0.0028, 0.6432, 0.6238], ["N", "2a", 0.1912, 0.6877, 0.0713], ["N", "2a", 0.1883, 0.8023, 0.7702], ["N", "2a", 0.3095, 0.5696, 0.6788]], "relaxed_in": "r²SCAN+rVV10", "starting_structure": "a measured one from the Crystallography Open Database"}, "ground_state": {"method": "r²SCAN+rVV10", "program": "dft", "energy_above_hull_meV_per_atom": 80, "magnetic_order": "none"}, "notes_on_the_results": {"notes": ["By Löwdin's projections, N1's p orbital along the axis of Vzz holds 1.64 electrons, and the two across it 1.23 each on average; N3's p orbital along the axis of Vzz holds 1.70 electrons, and the two across it 1.28 each on average; N4's p orbital along the axis of Vzz holds 1.67 electrons, and the two across it 1.30 each on average. These counts move charge from anions to cations, so they compare only between sites with like neighbours, and to about 0.03 electron. In our tests such counts followed large changes of a gradient, but not always those of about 10%.", "Where the asymmetry is near 1, Vzz's sign and axis say little."]}, "run_times": {"this_property": ["r²SCAN+rVV10 single point with electric field gradients (74 atoms, 72 k-points): 32 s on 16 vCPUs (AMD EPYC).", "r²SCAN+rVV10 single point (74 atoms, 72 k-points): 81 s on 16 vCPUs (Intel Xeon).", "Together these used 30 vCPU-minutes."]}}